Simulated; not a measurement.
{"material": "amorphous Si₇₂Ca₂₈ oxynitride with 32% N", "nominal_atomic_percent": {"Ca": 11.28, "N": 19.11, "O": 40.61, "Si": 29.0}, "how_its_cells_were_made": "The learned potential PET-MAD-S 1.6 cooled 6 melts of about 101 atoms (starting temperature 3600 to 4200 K) at 80 to 93 K/ps, with its pressure corrected to DFT's, to 45% of their starting temperature, and then to 300 K in a few ps. VASP, in r²SCAN+rVV10 without spin, then relaxed each glass's atoms and volume at 0 K. Springs kept the hot anions from pairing. So fast a quench leaves more disorder than a real glass has, and the composition may really crystallise or unmix.", "cell": "Number 4 of 6. One cell's values scatter about the glass's.", "atoms_in_the_cell": {"Ca": 12, "N": 20, "O": 42, "Si": 30}, "structure": {"method": "A learned potential's quench, last relaxed in r²SCAN+rVV10 by our DFT code.", "cubic_cell_side_angstrom": 11.157, "positions_angstrom": {"Ca": [[5.76, 1.23, 7.02], [3.12, 1.93, 3.16], [11.1, 1.69, 5.79], [6.11, 4.65, 0.54], [7.14, 9.56, 5.48], [9.12, 7.94, 2.96], [10.98, 0.45, 2.12], [8.25, 3.13, 9.54], [10.07, 4.67, 6.82], [1.41, 7.62, 6.19], [2.91, 0.92, 10.3], [6.54, 10.69, 9.9]], "N": [[10.86, 4.87, 2.81], [2.56, 4.99, 3.59], [9.61, 9.68, 6.65], [8.12, 7.35, 5.52], [3.96, 2.31, 8.13], [5.97, 6.43, 7.44], [4.31, 3.08, 10.84], [11.06, 0.52, 8.0], [5.1, 4.06, 2.78], [8.93, 11.07, 0.87], [3.55, 6.3, 5.92], [2.43, 10.87, 3.83], [1.99, 4.74, 10.28], [10.64, 8.28, 4.77], [7.17, 6.28, 10.18], [0.83, 2.72, 3.69], [11.11, 9.47, 0.42], [0.73, 2.12, 10.28], [1.9, 3.52, 1.29], [7.5, 1.28, 2.74]], "O": [[3.87, 8.33, 7.56], [3.11, 3.67, 5.94], [0.1, 8.95, 8.59], [8.44, 8.53, 0.18], [8.13, 4.91, 7.96], [8.95, 6.2, 1.13], [6.44, 5.29, 4.96], [10.56, 11.14, 4.35], [5.93, 4.26, 9.14], [2.97, 8.36, 4.43], [10.63, 4.47, 0.12], [7.72, 3.96, 3.04], [7.77, 9.71, 3.1], [0.26, 6.88, 1.28], [7.74, 3.09, 0.56], [3.8, 5.46, 1.04], [1.19, 10.02, 6.03], [1.03, 6.55, 8.53], [10.16, 7.02, 7.25], [4.55, 6.7, 3.22], [2.0, 7.57, 10.69], [3.64, 0.55, 1.26], [10.02, 2.96, 8.33], [9.89, 6.93, 9.89], [9.69, 3.33, 5.02], [6.28, 1.74, 9.22], [1.23, 2.82, 7.63], [2.35, 1.32, 5.96], [4.13, 10.48, 9.2], [6.07, 10.05, 7.61], [3.84, 10.55, 6.4], [5.11, 0.65, 3.42], [1.95, 8.72, 1.99], [1.0, 5.4, 5.83], [9.18, 10.16, 9.47], [9.74, 2.5, 2.33], [6.2, 10.74, 1.15], [4.37, 9.46, 2.51], [5.6, 7.83, 5.26], [3.59, 6.19, 8.84], [6.14, 2.71, 4.79], [6.98, 0.48, 5.36]], "Si": [[4.18, 7.31, 4.66], [7.71, 10.89, 1.98], [1.02, 8.23, 0.73], [5.02, 2.87, 9.32], [4.82, 10.94, 2.01], [8.13, 2.69, 2.05], [2.18, 6.29, 9.68], [10.82, 7.41, 8.69], [2.72, 2.55, 7.05], [10.4, 3.37, 3.59], [0.13, 2.02, 8.69], [4.46, 9.83, 7.77], [6.86, 5.57, 8.67], [9.54, 9.81, 11.1], [2.49, 10.91, 5.5], [1.3, 4.11, 2.81], [4.0, 5.28, 2.68], [6.5, 1.27, 4.08], [2.46, 5.02, 5.35], [2.85, 9.41, 3.12], [8.52, 6.97, 10.82], [4.28, 6.75, 7.48], [10.47, 5.57, 1.32], [6.67, 6.62, 5.85], [3.17, 4.15, 0.24], [0.85, 3.62, 10.98], [9.54, 7.99, 6.06], [6.32, 4.08, 3.9], [10.27, 10.25, 8.19], [10.8, 9.89, 5.3]]}}, "density": {"method": "The volume that VASP's r²SCAN+rVV10 gave after the learned potential's quench.", "known_error": "It was 4% from the measured density (root mean square) in 45 oxide glasses and dense films.", "g_per_cm3": 2.72}, "thermal_conductivity": {"method": "Calculated by the harmonic theory of Allen and Feldman, in r²SCAN+rVV10 without spin, by our plane-wave PAW DFT code. That relaxed the cell's atoms again at its volume, to 0.003 eV/Å, and found its force constants by perturbation theory, at 500 eV and Γ. They were interpolated to 4×4×4 wavevectors, with the long-ranged forces of the Born charges. A mode's diffusivity sums its couplings to the others by the heat flux, and we gave that sum's delta function a Gaussian's standard deviation of 1.4 meV, which is four spacings of the lower half of the modes. The modes have Bose–Einstein statistics, and the structure is frozen at every temperature. Anharmonicity, the long free paths of sound waves, any electrons' heat and a film's interfaces are left out.", "known_error": "It usually reads low, and it failed its check on films. For about 55 bulk oxide glasses at room temperature, it gave a median 0.8 of the measured value, and 0.65 to 1.1 for eight in ten. About a quarter of those were measured as diffusivities, which we multiplied by our own heat capacities. For 19 oxide and nitride films the median was 0.8 too, but that range was 0.5 to 1.6, and it predicted the changes between one laboratory's films no better than assuming none. In–Zn and In–Ga–Zn oxides read 0.45 to 0.75, and no oxide of Hf or Zr could be checked. Other temperatures are nearly unchecked, and the cold values can be much lower still, as Si₃N₄'s was at 100 K.", "at_300_k_w_per_m_k": 0.932, "along_x_y_and_z_at_300_k_w_per_m_k": [0.895, 0.939, 0.962], "by_temperature_w_per_m_k": {"100 K": 0.438, "150 K": 0.63, "200 K": 0.764, "250 K": 0.86, "300 K": 0.932, "400 K": 1.03, "500 K": 1.09, "600 K": 1.13}}, "dielectric_response": {"method": "Perturbation theory in r²SCAN+rVV10 by our DFT code, on a shifted 2×2×2 mesh, with the ions' part from the harmonic modes at Γ. One soft mode can dominate that part in a cell.", "known_error": "These weren't themselves checked against measurements. In 356 oxide cells both constants were a median 2% above those of a method in VASP, whose static constant erred by about 25% against measured oxides. That one was 1.6 to 1.8 times too high for five of nine films with much La or Zr, and only 0.4 to 0.6 of the four highest measured constants, those of Nb₂O₅, SrTa₂O₆, LaLuO₃ and a bismuth borate.", "electronic_dielectric_constant": 2.93, "static_dielectric_constant": 9.35, "mean_born_charges_e": {"Ca": 2.37, "N": -2.19, "O": -1.87, "Si": 3.13}}, "run_times": ["r²SCAN+rVV10 relaxation, perturbation theory with a field and Allen–Feldman sums in our DFT code (104 atoms): 435 s on 16 vCPUs (AMD EPYC)."]}